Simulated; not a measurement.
{"formula": "Bi3CmO6", "space_group": "R3", "property": "refractive index and optical absorption", "method": {"name": "r²SCAN by independent particles, moved to HSE06's gap, without excitons, local fields, phonons or spin–orbit coupling", "program": "dft", "known_error": "We have no test on magnets, and in our tests on 54 other crystals with direct gaps over 1.2 eV, it missed the refractive index measured below the gap by 3% on average."}, "notes": ["Spin–orbit coupling, which is left out, narrows the band gap by an estimated 0.61 eV, and may move the onsets by as much. A solar cell's efficiency could be far from this one.", "The onsets share the error of HSE06's gap. We have no test on such magnets, and in our tests on four magnetic dioxides of actinides HSE06 missed the measured gap by 0.3 eV on average.", "Coordinates of k are in the reciprocal axes of the conventional cell.", "The remaining notes are on the crystal's structure and ground state.", "Nearly all the compounds of Cm from which the hull is built are copies of like elements' compounds, so a missing competing phase is likelier than usual.", "With spin–orbit coupling a gap in r²SCAN is usually too narrow, so it needn't be nearer the real one than the gap without.", "r²SCAN can choose the wrong magnetic order, or give one to a crystal that really has none."], "caution": "The crystal's structure or ground state is in some doubt; see the notes after the results.", "values": {"refractive_index_at_long_wavelengths": 2.38, "electronic_permittivity": 5.66, "refractive_index_at_589_nm": 2.49, "refractive_index_at_589_nm_by_polarisation": {"across c": 2.5, "along c": 2.46}, "birefringence_at_long_wavelengths": 0.028, "birefringence_at_589_nm": 0.042, "abbe_number": 16, "onset_of_direct_absorption_at_1_per_μm_eV": 3.6, "onset_above_band_gap_eV": 0.28, "onset_of_direct_absorption_at_10_per_μm_eV": 3.72, "direct_absorption_at_589_nm_per_μm": 0, "efficiency_of_an_ideal_solar_cell_0.5_μm_thick_by_direct_absorption_percent": 0.9}, "structure": {"cell": {"a": 6.275, "c": 14.267}, "sites": [["Bi", "3a", 0, 0, 0], ["Bi", "3a", 0, 0, 0.2253], ["Bi", "3a", 0, 0, 0.5026], ["Cm", "3a", 0, 0, 0.7306], ["O", "9b", 0.0042, 0.7428, 0.6048], ["O", "9b", 0.096, 0.3936, 0.7787]], "relaxed_in": "r²SCAN", "starting_structure": "a guess, made by putting other elements into another crystal's structure, with its cell estimated from like compounds, by learned potentials and a fit to DFT's volumes"}, "ground_state": {"method": "r²SCAN", "program": "dft", "energy_above_hull_meV_per_atom": 50, "magnetic_order": "ferromagnetic", "kind_of_order_is_decided_in_this_method": false}, "notes_on_the_results": {"notes": ["Every transition is moved up by 0.72 eV, which makes the least direct gap 3.49 eV, as in HSE06. The band gap in HSE06 is 3.32 eV, and without phonons nothing is absorbed between the two.", "The transition across r²SCAN's least direct gap, at the zone-boundary point k = (0, 0, 1.5), is weak: its Kane energy 2|p|²/m is 0.39 eV, as a mean over polarisations (0.00 across c and 1.2 along c). The first transition at that point whose mean Kane energy is 1 eV or more lies 1.50 eV higher.", "The polarisations' onsets lie close together: their spread, from where one reaches 1 per μm to where all do, is 0.03 eV.", "Up to 10 eV, the mean ε₂, smoothed by 0.1 eV, has a peak of 8.3 at 6.1 eV.", "In a magnet one shift for all transitions is crude, and those within an ion's own shell, which colour many such crystals, are missing. If p, d or f levels of Bi and Cm form a band edge, spin–orbit coupling mixes them, which can brighten a weak or forbidden transition, though not one that parity forbids. r²SCAN misplaces the f levels of Cm, so the transitions from or to them are unreliable.", "The remaining notes are on the crystal's structure and ground state.", "The magnetic order is undecided, since the lowest states are too close to rank with confidence.", "The gap depends on the order: in r²SCAN and on the same k-points, another state, with opposed spins and no net moment, has a gap that is 0.05 eV wider.", "Without spin–orbit coupling, a wide gap in r²SCAN of an oxide of Bi is typically within about 10% of the measured edge of absorption."]}, "run_times": {"this_property": ["HSE06 single point with band energies (10 atoms, 50 k-points, bands at 6 k-points, spin-polarised): 4.2 min on 16 vCPUs (Intel Xeon).", "r²SCAN single point with independent-particle optics, 2 runs (10 atoms, 400 k-points, spin-polarised): 62 s (1 k-point for the optics, 30 empty bands) and 4.0 min (46 empty bands, k·p interpolation between the k-points) on 16 vCPUs (Intel Xeon).", "Together these used 2.5 vCPU-hours."]}}